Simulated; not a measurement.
{"formula": "NiRh3Ir", "space_group": "P-1", "property": "Mössbauer parameters", "of": {"nucleus": "193Ir"}, "method": {"name": "r²SCAN", "program": "dft", "known_error": "These runs use the DFT code's usual PAW data, as the ground state did."}, "notes": ["The hyperfine field rests on the calculated magnetic order, leaves out its orbital and dipolar parts, which can be as large, and isn't given as a value. It has hardly been tested at this nucleus, and may be several times off.", "Spin–orbit coupling is left out, which can move the gradients at and beside Ir. In our tests it moved some heavy elements' by next to nothing, and Bi's in Bi₂Se₃ by over half.", "The gradients are those of the magnetic state, whose order, uneven filling of the orbitals or slight distortion can give a site a gradient or an asymmetry that the structure's symmetry forbids.", "The remaining notes are on the crystal's structure and ground state.", "r²SCAN can give a metal moments that are too large, or that the real one lacks, and can choose the wrong order."], "caution": "The crystal's structure or ground state is in some doubt; see the notes after the results.", "structure": {"cell": {"a": 4.609, "b": 4.628, "c": 6.995, "alpha": 109.01, "beta": 102.63, "gamma": 99.76}, "sites": [["Ni", "2i", 0.1469, 0.295, 0.0483], ["Rh", "2i", 0.2486, 0.5014, 0.7565], ["Rh", "2i", 0.3473, 0.6963, 0.4477], ["Rh", "2i", 0.4433, 0.8973, 0.1464], ["Ir", "2i", 0.0482, 0.0957, 0.3453]], "relaxed_in": "r²SCAN", "starting_structure": "a calculated one from the Alexandria database"}, "values": {"sites": {"Ir": {"isomer_shift_mm_per_s": 0.74, "quadrupole_splitting_mm_per_s": 0.46, "Vzz_1e21_V_per_m2": 2.7, "asymmetry": 0.78, "Vzz_axis": "at 69° to its shortest bond (to Ni)", "contact_hyperfine_field_T": null}}}, "ground_state": {"method": "r²SCAN", "program": "dft", "energy_above_hull_meV_per_atom": 33, "magnetic_order": "ferromagnetic", "kind_of_order_is_decided_in_this_method": false}, "notes_on_the_results": {"notes": ["The parameters are for atoms at rest. Velocities are for the γ ray of 73 keV. The splitting has the sign of eQVzz, for the ground level's tabulated quadrupole moment Q of +751 mb (Stone, IAEA, INDC(NDS)-0833, 2021).", "At Ir the calculation gives a contact hyperfine field of −22.6 T, counted as positive along the crystal's net spin moment.", "By Löwdin's projections in the DFT code, Ir's d orbitals hold 7.84 electrons, and dxy + dx²−y² − (dxz + dyz)/2 − dz² is +0.04, with z along the axis of Vzz. These counts move charge from anions to cations, so they compare only between sites with like neighbours, and to about 0.03 electron. A positive imbalance makes Vzz more positive, but uneven p orbitals, which aren't counted, often outweigh it.", "The isomer shift is against Ir metal, from the density at the nucleus by a straight line that is fitted to the measured shifts of 7 sites. So few sites make the known error itself unsure, and five of them are complex ions, which we calculated in salts of our own choice.", "The remaining notes are on the crystal's structure and ground state.", "The magnetic order is undecided, since the lowest states are too close to rank with confidence."]}, "run_times": {"this_property": ["r²SCAN single point with electric field gradients (10 atoms, 3,220 k-points, spin-polarised): 6.7 min on 60 vCPUs (Intel Xeon).", "r²SCAN single point with electric field gradients on a coarser k-mesh as a check (10 atoms, 1,680 k-points, spin-polarised): 2.7 min on 16 vCPUs (Intel Xeon).", "r²SCAN single point (10 atoms, 864 k-points, spin-polarised): 2.5 min on 16 vCPUs (AMD EPYC).", "Together these used 8.0 vCPU-hours."]}}